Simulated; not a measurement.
{"formula": "HfTeS4", "space_group": "C2/m", "property": "orbital make-up of the electronic states", "method": {"name": "r²SCAN+rVV10, with Löwdin's projections of the states", "program": "our DFT code", "known_error": "In our tests on 61 crystals, our DFT code and VASP agreed within 0.05 eV on a centre and 1 point on a share nine times in ten, but another choice of orbitals often changes a share by 10 to 60% of itself, and typically moves a centre by 0.1 eV, or by 0.3 for an early metal's d and 0.7 for a metal's p."}, "notes": ["Our DFT code projects the states on free atoms' orbitals, made orthogonal by Löwdin's method, and our own script averages over energy, so counts and shares are approximate.", "A shell's centre is the mean energy of the middle 80% of its filled states, over all its element's atoms, and its marks are the means around their 10% and 90% points. Its count includes its share of the bonds, so a formally empty shell has one too.", "Energies are from the valence-band top, and states are counted down to −17 eV. A shell may have gaps between its marks, so its centre is a mean and needn't be a level. Weight in a distant band can pull a mark far out, and the centre too.", "The shares of the highest filled and the lowest empty state are means over any states that are degenerate with them. Those within 0.3 eV can differ, since a flatter band nearby can outweigh that state.", "The rest of the states lies in shells that aren't named, such as most elements' outer s, or in no orbital, as between the atoms. Most metals' empty p shells aren't projected on, so their neighbours' counts and shares take in part of that weight.", "These states are calculated without spin–orbit coupling, which would split Hf 5d and Te 5p.", "The remaining notes are on the crystal's structure and ground state.", "Without spin–orbit coupling, a narrow gap in r²SCAN+rVV10 of a compound of Sb, Te, Hg or Tl can be too wide as well as too narrow."], "values": {"filled_shells": {"Hf 5d": {"electrons_per_atom": 2.6, "centre_eV": null, "lower_mark_eV": null, "upper_mark_eV": -1.5}, "Te 5s": {"electrons_per_atom": 2.0, "centre_eV": -11.54, "lower_mark_eV": -15.5, "upper_mark_eV": -1.7}, "Te 5p": {"electrons_per_atom": 2.9, "centre_eV": null, "lower_mark_eV": null, "upper_mark_eV": -3.7}, "S 3p": {"electrons_per_atom": 4.6, "centre_eV": -2.97, "lower_mark_eV": -5.5, "upper_mark_eV": -1.3}}, "shares_within_0.3_eV_of_the_valence_band_top_percent": {"S 3p": 74, "Te 5s": 16, "Hf 5d": 5, "Te 5p": 2, "the rest": 3}, "shares_within_0.3_eV_of_the_conduction_band_bottom_percent": {"Te 5p": 35, "Hf 5d": 31, "S 3p": 21, "the rest": 12}, "shares_of_the_highest_filled_state_percent": {"S 3p": 80, "Te 5s": 16, "the rest": 4}, "shares_of_the_lowest_empty_state_percent": {"Te 5p": 55, "S 3p": 28, "the rest": 17}}, "structure": {"cell": {"a": 13.364, "b": 3.699, "c": 6.54, "beta": 118.66}, "sites": [["Hf", "2a", 0, 0, 0], ["Te", "2d", 0, 0.5, 0.5], ["S", "4i", 0.1262, 0, 0.8047], ["S", "4i", 0.3786, 0, 0.7204]], "relaxed_in": "r²SCAN+rVV10", "starting_structure": "a calculated one from the Alexandria database"}, "ground_state": {"method": "r²SCAN+rVV10", "program": "our DFT code", "energy_above_hull_meV_per_atom": 72, "magnetic_order": "none"}, "notes_on_the_results": {"notes": ["Part of Hf 5d lies far down, among the s bands, which pull its lower mark down to −12.5 eV, and can pull its centre too, which comes out at −4.27 eV, so neither is given as a value.", "Part of Te 5p lies far down, among the s bands, which pull its lower mark down to −13.1 eV, and can pull its centre too, which comes out at −6.09 eV, so neither is given as a value."]}, "run_times": {"this_property": ["Our DFT code, r²SCAN+rVV10 single point with density of states (6 atoms, 245 k-points, 2,560-point k-mesh for the density of states): 23 s on 16 vCPUs (AMD EPYC)."]}}